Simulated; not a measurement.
{"formula": "Ba3Ta2VO9", "space_group": "P-3m1", "property": "surface energy and band edges", "of": {"face": "(0 1 -1 2)", "termination": "half a plane of O, with BaTaO at 0.52 Å beneath it as cut"}, "method": {"name": "r²SCAN+U (U = 1 eV on V) on a slab, with HSE06 for the band edges that are marked so", "program": "dft", "known_error": "Magnets with a gap are untested, and on ten faces of other crystals ionisation energies were on average 0.8 eV too low in r²SCAN and 0.4 eV off in HSE06, and up to 1.7 and 1.1 too low. No slab in those tests had a U."}, "notes": ["The slab was started in the crystal's magnetic order, and no other was tried at the face.", "The moments are sizes, for each element's outermost atoms, however deep those lie. Each is within a sphere whose radius is about 0.4 of its atom's shortest bond, so a change in that bond at the face changes the value by that alone.", "The cut leaves half of one plane on each side, and a face that ends in a whole plane can have very different values.", "The cut breaks 25.3 Ba–O (2.88 to 2.92 Å), 5.6 Ta–O (2.08 Å) and 2.8 V–O (2.12 Å) bonds per nm², for the two new faces together.", "With a U, the d or f electrons at a face may have several states, and no other was sought.", "The slab is bare and stoichiometric. A learned potential (PET-OMat) chose its cut and starting positions, from which r²SCAN+U relaxed it, with its middle held. A reconstruction may have been missed.", "The values leave out spin–orbit coupling.", "The remaining notes are on the crystal's structure and ground state.", "In our tests on oxides, the gap in r²SCAN with a U missed measured ones by 0.5 eV on average, and was about as often too wide as too narrow.", "r²SCAN+U can choose the wrong magnetic order, or give one to a crystal that really has none."], "caution": "Some of these results are doubtful; see the notes after them.", "values": {"surface_energy_J_per_m2": 1.12, "ionisation_energy_eV": 2.96, "electron_affinity_eV": 1.67, "ionisation_energy_hse06_eV": 3.34, "electron_affinity_hse06_eV": 1.39, "gap_at_face_eV": 1.29, "tensile_surface_stress_averaged_over_directions_N_per_m": 0.5, "outer_atoms_move_out_from_slab_middle_A": {"O": 0.4}, "moment_within_spheres_of_topmost_atoms_μB": {"V": 2.09}, "their_moment_within_spheres_in_the_crystal_μB": {"V": 2.1}}, "structure": {"cell": {"a": 5.782, "c": 7.11}, "sites": [["Ba", "1a", 0, 0, 0], ["Ba", "2d", "1/3", "2/3", 0.3376], ["Ta", "2d", "1/3", "2/3", 0.8248], ["V", "1b", 0, 0, 0.5], ["O", "3e", 0.5, 0, 0], ["O", "6i", 0.1719, 0.8281, 0.6756]], "relaxed_in": "r²SCAN+U (U = 1 eV on V)", "starting_structure": "a calculated one from the Alexandria database", "slab": {"atoms": 90, "thickness_A": 17.4, "surface_cell": {"a": 5.78, "b": 12.28, "gamma": 90.0}}}, "ground_state": {"method": "r²SCAN+U", "program": "dft", "energy_above_hull_meV_per_atom": 0, "magnetic_order": "antiferromagnetic"}, "notes_on_the_results": {"notes": ["Relaxing moves O atoms by up to 1.5 Å, so the values are of a face that has rearranged, and may no longer end as it was cut.", "The remaining notes are on the crystal's structure and ground state.", "A non-collinear magnetic order, of which none was calculated, is likely to be lower."]}, "run_times": {"this_property": ["The learned potential PET-OMat, first guess at the structure, which DFT may not use (30 atoms): 13 s on 4 vCPUs (AMD EPYC).", "The learned potential PET-OMat, screening and relaxations of candidate slabs, 4 runs: from 64 s (at most 96 atoms, 1 face) to 4.7 min (at most 200 atoms, 4 faces) on 16 vCPUs (AMD EPYC), summing to 10 min.", "r²SCAN+U relaxation in a fixed cell, 6 runs (spin-polarised, cell with vacuum): from 1.7 min (90 atoms, 4 k-points, 6 steps) to 12 min (150 atoms, 6 k-points, 6 steps) on 16 vCPUs, summing to 30 min.", "r²SCAN+U single point, 14 runs (spin-polarised): from 9 s (30 atoms, 40 k-points) to 6.0 min (150 atoms, 12 k-points, cell with vacuum) on 16 vCPUs, summing to 30 min.", "r²SCAN+U single point with band energies, 4 runs (spin-polarised): from 7 s (30 atoms, 18 k-points, bands at 1 k-point) to 16 min (150 atoms, 12 k-points, bands at 14 k-points, cell with vacuum) on 16 vCPUs, summing to 31 min.", "HSE06 single point with band energies (30 atoms, 18 k-points, bands at 7 k-points, spin-polarised): 1.7 min on 16 vCPUs (Intel Xeon).", "HSE06 single point, 3 runs (spin-polarised, cell with vacuum): from 2.7 min (60 atoms, 3 k-points) to 7.5 min (60 atoms, 6 k-points) on 16 vCPUs, summing to 16 min.", "Together these used 32 vCPU-hours.", "These runs were for 3 cuts of its faces together."]}}